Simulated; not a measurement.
{"formula": "Ca6Al7O16", "space_group": "I-43d", "property": "surface energy and work function", "of": {"face": "(1 0 0)", "terminations": ["Al, with Ca at 0.16 Å beneath it as cut", "Ca, with 2 O at 0.14 Å beneath it as cut"]}, "method": {"name": "r²SCAN on a slab", "program": "dft", "known_error": "In our r²SCAN tests, work functions were 0.2 eV too low on average and up to 0.7 (37 faces of 16 crystals), and five elements' mean surface energies within 21% of measurement; compounds' are untested."}, "notes": ["The surface stress is rough: in our test on one face of a metal, it went from 0.8 to 1.9 N/m with the mesh and the thickness.", "The cut breaks 8.3 Ca–O (2.37 to 2.49 Å) and 4.2 Al–O (1.74 to 1.78 Å) bonds per nm², for the two new faces together.", "The slab's two sides differ, so its energy and stress are their means, and any pair of numbers is in the order of the terminations.", "The slab is bare and stoichiometric. A learned potential (PET-OMat) chose its cut and starting positions, from which r²SCAN relaxed it, with its middle held. A reconstruction may have been missed, and no other thickness was tried."], "values": {"mean_surface_energy_J_per_m2": 1.06, "work_function_eV": [3.17, 2.71], "mean_tensile_surface_stress_averaged_over_directions_N_per_m": -0.2, "outer_atoms_move_out_from_slab_middle_A": [{"Al": 0.14}, {"Ca": -0.06}]}, "measured": ["Measured on Ca12Al14O32 (I-43d): work function 2.4 eV (electride C12A7:e-).", "Measured on Ca24Al28O64 (C12A7 electride, I-43d): work function 2.4 eV.", "Measured on Ca24Al28O64 (I-43d): work function 2.4 eV (crystalline C12A7 electride)."], "structure": {"cell": {"a": 11.996}, "sites": [["Ca", "24d", 0.1119, 0, 0.25], ["Al", "12a", 0.375, 0, 0.25], ["Al", "16c", 0.233, 0.233, 0.233], ["O", "16c", 0.0661, 0.0661, 0.0661], ["O", "48e", 0.0353, 0.0558, 0.65]], "relaxed_in": "r²SCAN", "starting_structure": "a calculated one from the Materials Project", "slab": {"atoms": 116, "thickness_A": 12.0, "surface_cell": {"a": 12.0, "b": 12.0, "gamma": 90.0}}}, "ground_state": {"method": "r²SCAN", "program": "dft", "energy_above_hull_meV_per_atom": 0, "magnetic_order": "none"}, "notes_on_the_results": {"notes": ["The remaining notes are on the crystal's structure and ground state.", "The ground state's Fermi level lies about 0.9 eV above a gap of about 4.0 eV, with 2 electrons between them for every 58 atoms."]}, "run_times": {"this_property": ["The learned potential PET-OMat, first guess at the structure, which DFT may not use (58 atoms): 12 s on 4 vCPUs (AMD EPYC).", "The learned potential PET-OMat, screening and relaxations of candidate slabs, 6 runs: from 10 s (at most 112 atoms) to 10 min (at most 200 atoms, 5 faces) on 16 vCPUs, summing to 19 min.", "r²SCAN relaxation in a fixed cell, 4 runs (cell with vacuum): from 3.0 min (116 atoms, 16 k-points, 6 steps) to 9.9 min (174 atoms, 12 k-points, 8 steps) on 16 vCPUs (AMD EPYC), summing to 24 min.", "r²SCAN single point, 7 runs: from 2.8 min (58 atoms, 288 k-points) to 11 min (174 atoms, 24 k-points, cell with vacuum) on 16 vCPUs (AMD EPYC), summing to 38 min.", "Together these used 22 vCPU-hours.", "These runs were for 4 cuts of its faces together."]}}